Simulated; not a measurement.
{"formula": "La2PrNdO4Se3", "space_group": "Amm2", "property": "effective masses", "method": {"name": "r²SCAN without spin–orbit coupling or phonons, as the bare bands' conductivity masses, averaged over each edge's carriers at 300 K", "program": "Our DFT code and BoltzTraP2 26.3.1", "known_error": "We have no test with 4f electrons in the core, and in our tests against HSE06 with spin–orbit coupling, r²SCAN's mean masses were 8% off for the electrons of 12 semiconductors and 13% off for the holes of nine, which were mostly too light."}, "notes": ["A carrier's mass is the harmonic mean over directions.", "The distance to the next band is the least at one k-point, among the states within 0.1 eV of the edge.", "Real 4f levels, which are left out, can lie within the gap, and then take the place of a band edge.", "Coordinates of k are in the reciprocal axes of the conventional cell.", "The remaining notes are on the crystal's structure and ground state.", "Pr and Nd are calculated as trivalent, with their 4f electrons held in the core, so those moments and levels are left out. Their PAW files are pslibrary's, regenerated with an added f projector that was set by agreement with VASP.", "Pr's filled 4f level can really lie above the anions' bands, and narrow the gap greatly.", "The gap in r²SCAN is typically 20 to 30% too narrow, by our tests."], "caution": "Some of these results are doubtful; see the notes after them.", "values": {"electron_mass_mₑ": 0.3, "electron_masses_by_direction_mₑ": {"along a": 0.11, "along b": 2.4, "along c": 4.2}, "electron_density_of_states_mass_mₑ": 0.88, "effective_density_of_conduction_states_at_300_K_per_cm3": 2.1e+19, "conduction_bottom_at": "zone-boundary point k = (0.5, 0, 0)", "distance_to_the_next_conduction_band_eV": 1.06, "hole_mass_mₑ": 0.54, "hole_masses_by_direction_mₑ": {"along a": 0.21, "along b": 1.7, "along c": 9.3}, "hole_density_of_states_mass_mₑ": 3.0, "effective_density_of_valence_states_at_300_K_per_cm3": 1.3e+20, "valence_top_at": "zone-boundary point k = (0.5, 0, 0)", "distance_to_the_next_valence_band_eV": 0.0}, "structure": {"cell": {"a": 8.548, "b": 4.074, "c": 13.125}, "sites": [["La", "4c", 0.2381, 0, 0], ["Pr", "2a", 0, 0, 0.3162], ["Nd", "2b", 0.5, 0, 0.3333], ["O", "2a", 0, 0, 0.9041], ["O", "2b", 0.5, 0, 0.9294], ["O", "4c", 0.2453, 0, 0.4041], ["Se", "2a", 0, 0, 0.6298], ["Se", "4c", 0.3548, 0, 0.6758]], "relaxed_in": "r²SCAN", "starting_structure": "a calculated one from the Open Quantum Materials Database"}, "ground_state": {"method": "r²SCAN", "program": "our DFT code", "energy_above_hull_meV_per_atom": 0, "magnetic_order_without_4f_moments": "none"}, "notes_on_the_results": {"notes": ["HSE06 puts the valence top near k = (0.5, 0.33, 1), so the holes' masses may differ from these."]}, "run_times": {"this_property": ["Our DFT code, r²SCAN single point with band energies (11 atoms, 48 k-points, bands at 56 k-points): 40 s on 4 vCPUs (Intel Xeon).", "Our DFT code, r²SCAN single point with band energies, 5 runs (11 atoms, 48 k-points): from 21 s (bands at 251 k-points) to 42 s (bands at 320 k-points) on 16 vCPUs (Intel Xeon), summing to 2.7 min.", "BoltzTraP2, band interpolation and Boltzmann transport (11 atoms, 3 bands, 701 irreducible k-points): 21 s on 4 vCPUs (AMD EPYC).", "Together these used 47 vCPU-minutes."]}}